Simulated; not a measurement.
{"formula": "AgBiCu2F8", "space_group": "I422", "property": "magnetic ground state among collinear orders", "method": {"name": "r²SCAN", "program": "dft", "known_error": "On insulators without a U in our tests, it told rightly whether a magnet has a net moment or is an antiferromagnet in 124 of 135, missed measured ordered moments by 0.4 μB on average, and gave an order to 9 of 22 that really have none. Its competing phases and elements may have used one too. Put on one zero, their energies agreed within 0.13 meV per atom in nine of ten, but about one magnetic run in fifty ended in another state."}, "notes": ["The moments are spins alone, and a site's is that within a sphere whose radius is about 0.4 of its atom's shortest bond.", "The values with spin–orbit coupling rest on a further run, with no atom moved and the spins started along c. All the others leave it out.", "With spin–orbit coupling a gap in r²SCAN is usually too narrow, so it needn't be nearer the real one than the gap without."], "caution": "Some of these results are doubtful; see the notes after them.", "values": {"magnetic_order": "antiferromagnetic", "kind_of_order_is_decided_in_this_method": true, "net_moment_μB_per_formula_unit": 0.0, "site_moments_μB": {"Cu": [0.75, -0.75], "F": [0.05, -0.05]}, "with_spin_orbit": {"sizes_of_spin_moments_μB": {"Cu": 0.75}}, "without_it_on_the_same_k_points": {"sizes_of_spin_moments_μB": {"Cu": 0.75}}, "list_of_orders": [{"order": "the ground state's order (spins opposed in none of the Cu–Cu pairs at 3.92 Å and all at 5.24 Å)", "energy_meV_per_magnetic_atom": -3.0}, {"order": "spins opposed in half of the Cu–Cu pairs at 3.92 Å and all at 5.24 Å", "energy_meV_per_magnetic_atom": -2.3}, {"order": "spins opposed in all of the Cu–Cu pairs at 3.92 Å and none at 5.24 Å", "energy_meV_per_magnetic_atom": -1.8}, {"order": "spins opposed in half of the Cu–Cu pairs at 3.92 Å and half at 5.24 Å", "energy_meV_per_magnetic_atom": -1.6}, {"order": "parallel spins", "energy_meV_per_magnetic_atom": 0}]}, "structure": {"cell": {"a": 5.546, "c": 10.474}, "sites": [["Ag", "2a", 0, 0, 0], ["Bi", "2b", 0, 0, 0.5], ["Cu", "4d", 0, 0.5, 0.25], ["F", "16k", 0.1623, 0.3146, 0.625]], "relaxed_in": "r²SCAN", "starting_structure": "a calculated one, made by putting other elements into a structure from the Materials Project or the Crystallography Open Database and relaxing it with the learned potential PET-OMat"}, "ground_state": {"method": "r²SCAN", "program": "dft", "energy_above_hull_meV_per_atom": 1}, "notes_on_the_results": {"notes": ["By their coarse meshes of k-points, the list's energies can be several meV off.", "Spins are parallel out to 3.92 Å, and opposed in all of the Cu–Cu pairs at 5.24 Å and in none at 5.55 Å. The spins form alternating (001) layers, 5.2 Å apart.", "This is the lowest state found from eight collinear starts. The list's distances and energies, per Cu, are from rougher runs with fewer k-points, on the structure relaxed from parallel spins. With the full k-points, and relaxed only where that promised a gain, this state lies 3.0 meV per Cu below parallel spins. Relaxing this order promised next to no gain, so its structure is the one to which the parallel start relaxed. The list leaves out further states, from −1.5 up.", "Without a U, the gap in r²SCAN of a compound with moments on an open d shell can be several times too narrow."]}}